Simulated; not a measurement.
{"formula": "YCuOS", "space_group": "P2_1", "property": "spin–orbit splittings at the band edges", "method": {"name": "r²SCAN with spin–orbit coupling", "program": "dft", "known_error": "In our tests on 11 semiconductors with no atom heavier than tellurium, r²SCAN's split-off energies were typically 5% under the measured ones (in Carrier and Wei, arXiv:cond-mat/0403409), while its gaps are usually too narrow, and its spin splittings have had only one test against measurement (Sakano et al., arXiv:1205.3005)."}, "notes": ["The bands, and so the gap, were made self-consistent with spin–orbit coupling, with no atom moved.", "Coordinates of k are in the reciprocal axes of the conventional cell.", "The remaining notes are on the crystal's structure and ground state.", "r²SCAN puts Cu's and Ag's filled d levels too high, so such a compound's gap is typically 0.6 to 1.1 eV too narrow, and can close."], "caution": "The crystal's structure or ground state is in some doubt; see the notes after the results.", "structure": {"cell": {"a": 5.605, "b": 5.603, "c": 10.381, "beta": 91.95}, "sites": [["Y", "2a", 0.0056, 0.0003, 0.1027], ["Y", "2a", 0.4945, 0.0002, 0.8966], ["Cu", "2a", 0.0007, 0.0188, 0.6913], ["Cu", "2a", 0.2576, 0.27, 0.5012], ["O", "2a", 0.25, 0.2487, 0.0006], ["O", "2a", 0.2509, 0.7495, 1], ["S", "2a", 0.2666, 0.2494, 0.2974], ["S", "2a", 0.2697, 0.289, 0.7054]], "relaxed_in": "r²SCAN", "starting_structure": "a calculated one from the Open Quantum Materials Database"}, "values": {"r²SCAN_gap_without_the_coupling_eV": 2.07, "r²SCAN_gap_with_the_coupling_eV": 2.06, "valence_top_at": "zone-boundary point k = (0.5, 0.5, 0)", "conduction_bottom_at": "Γ", "valence_spin_splitting_meV": 0, "valence_spin_splitting_coefficient_α_eV_Å": 0.08, "conduction_spin_splitting_meV": 0, "conduction_spin_splitting_coefficient_α_eV_Å": "under 0.05"}, "ground_state": {"method": "r²SCAN", "program": "dft", "energy_above_hull_meV_per_atom": 138, "magnetic_order": "none"}, "notes_on_the_results": {"notes": ["Without the coupling, neither edge is a threefold level that lies clear of the other bands, so no split-off energy is given.", "Spins at the valence edge: the band's two branches lie within 1 meV of each other. Near the zone-boundary point k = (0.5, 0.5, 0) they part by 2αk, with a linear coefficient α of 0.08 eV Å along [0 1 0] and next to nothing across it. The spins keep mostly to one axis, along [0 1 0]. Their component along it makes up 100% of their squared length, with each direction of k weighted by its splitting squared. Rashba's pattern makes up 0% of the spins' squared length, with the same weights.", "Spins at the conduction edge: the band's two branches lie within 1 meV of each other. Near Γ they have no splitting that is linear in k, or one with a coefficient under 0.05 eV Å. The fit gives about 0.011, which is too small to be resolved here.", "The remaining notes are on the crystal's structure and ground state.", "Another structure of this formula, one built by analogy with a form of LaCuOS, in space group P4/nmm, lies 102 meV per atom below the crystal."]}, "run_times": {"this_property": ["r²SCAN+SOC single point with band energies (16 atoms, 36 k-points, with a search for the band edges over many further k-points): 48 s on 16 vCPUs (AMD EPYC)."]}}